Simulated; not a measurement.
{"formula": "LaScSi3", "space_group": "Cmcm", "property": "optical response and colour of a metal", "method": {"name": "r²SCAN", "program": "dft", "known_error": "In our tests on 21 metals, its reflectance near 633 nm missed the measured one by 4 percentage points in the median, but by 19 to 28 in copper, TiN and AuAl₂, and in an earlier test by 38 in VN."}, "notes": ["The spectrum is that of independent particles, without local fields or spin–orbit coupling. The free electrons' damping isn't calculated, but taken as 0.1 eV. The transitions between bands are smeared by 0.1 eV, and their lifetimes, which would smooth peaks and dips, are left out.", "A reflectance is a flat surface's at normal incidence, and the colour is that of its mirror reflection in daylight. They and ε are means over polarisations. The film is free-standing and has that mean ε, and the sunlight is AM1.5G. The sphere is far smaller than the wavelength, and a value for a range is a mean over photon energy. The dip is the lowest clear local minimum from 390 to 750 nm, and its place is only rough.", "r²SCAN misplaces the f levels of La, so the transitions from or to them are unreliable.", "The lowest plasmon is taken as the first energy at which ε₁ rises through zero with an ε₂ under 2, or under 5 if that zero is sharp. The strongest peak of energy loss can lie far higher. Over 8 eV ε₁ often grazes zero, so the plasmon can be many eV wide, and another zero could have counted. Its energy hasn't been tested against measurement."], "structure": {"cell": {"a": 4.282, "b": 24.149, "c": 3.915}, "sites": [["La", "4c", 0, 0.0739, 0.25], ["Sc", "4c", 0, 0.7967, 0.25], ["Si", "4c", 0, 0.3742, 0.25], ["Si", "4c", 0, 0.4734, 0.25], ["Si", "4c", 0, 0.6845, 0.25]], "relaxed_in": "r²SCAN", "starting_structure": "a calculated one from the Alexandria database"}, "values": {"unscreened_plasma_energy_of_free_electrons_eV": 3.22, "least_unscreened_plasma_energy_over_polarisations_eV": 2.53, "polarisation_of_plasmon_and_onset": "along c", "lowest_plasmon_eV": 14.8, "interband_onset_eV": null, "reflectance_percent": {"450 nm": 42, "550 nm": 54, "633 nm": 56, "650 nm": 56}, "permittivity_at_633_nm": {"ε1": -3.2, "ε2": 19}, "dip_in_reflectance": {"wavelength_nm": 410, "reflectance_percent": 41}, "interband_ε2": {"0.5 eV": 73, "0.75 eV": 46, "1 eV": 39, "1.25 eV": 31, "1.5 eV": 27, "2 eV": 19, "3 eV": 12, "5 eV": 9.3}, "plasmonic_quality_−ε1/ε2_at_633_nm": 0.17, "colour_CIELAB": {"L*": 78, "a*": 0, "b*": 11, "C*": 11}, "sunlight_absorbed_by_an_opaque_piece_percent": 43, "daylight_through_a_10_nm_film_percent": 29, "width_of_hyperbolic_range_eV": 0.0, "absorption_of_a_small_sphere_in_water_um2_per_um3": {"400 to 700 nm": 17, "700 to 1350 nm": 4.9}, "mean_interband_ε2_from_800_to_2500_nm": 41}, "ground_state": {"method": "r²SCAN", "program": "dft", "energy_above_hull_meV_per_atom": 53, "magnetic_order": "none"}, "notes_on_the_results": {"notes": ["The free electrons' plasma energy is 3.22 eV (2.5 along a, 2.7 along b and 4.2 along c). The plasmon is given for light polarised along c, where the crystal conducts best. That polarisation's ε₁ first rises through zero at 2.55 eV, but with an ε₂ of 11 that is too damped to count as a plasmon. The lowest zero that is sharp, or has little loss, is the plasmon at 14.80 eV.", "Up to 8 eV, the mean ε₂ of the transitions between bands has a local peak of 16 at 3.7 eV. For light polarised along c, the ε₂ of the transitions between bands is already over 1 at 0.3 eV, the lowest energy that is looked at, so no onset is given. A clear window, in which it stays under 1 just above the plasmon, is looked for only where the plasmon lies under 5 eV.", "At 633 nm, by axis, ε is 2.6 + 17i along a, −7.4 + 22i along b and −5.0 + 19i along c. Depending on the polarisation, it reflects 49% along a, 62% along b and 58% along c, a contrast of 14 points by the unrounded values.", "The absorption of a small sphere of it in water has no strong, clear peak between 0.5 and 5 eV, but rises to 57 μm² per μm³ by 5 eV. The sphere's plasmon needs ε₁ near −3.5 and a small ε₂.", "From 0.72 eV to 2.63 eV, ε₁ is negative for one polarisation and positive for another, and that is the widest of several such stretches. But to count as hyperbolic it has to be larger in size than ε₂ in both, and no such range is 0.05 eV wide. Within that stretch it comes nearest at 1.36 eV, where ε is 6.7 + 21i along a, −5.9 + 42i along b and −9.7 + 28i along c."]}, "run_times": {"this_property": ["r²SCAN single point with independent-particle optics (10 atoms, 280 k-points, 140-point k-mesh for the optics, 129 bands, k·p interpolation between the k-points): 1.9 min on 4 vCPUs (AMD EPYC)."]}}